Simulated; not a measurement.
{"formula": "FrCu2BrCl2", "space_group": "P2_1/m", "property": "Bader charges", "method": {"name": "r²SCAN+rVV10, with Bader's analysis of the density", "program": "our DFT code", "known_error": "In our tests on over 100 crystals, our DFT code's and VASP's mean charges of an element differed by 0.01 e in the median, and by about 0.3 e at most, in perchlorates, where our DFT code's match a calculation with all the electrons."}, "notes": ["A Bader charge is not an oxidation state: in a salt it's usually smaller, and in an alloy it also counts how the atoms share the space.", "Our own script averages the atoms' charges, and gives any maximum of the density on a bond between two like atoms of a non-metal or metalloid to those atoms.", "The values leave out spin–orbit coupling.", "The remaining notes are on the crystal's structure and ground state.", "Nearly all the compounds of Fr from which the hull is built are copies of like elements' compounds, so a missing competing phase is likelier than usual.", "r²SCAN binds monovalent Cu in halides too weakly against divalent Cu and the metal, by 0.3 to 0.5 eV for each Cu atom in our tests against measurement. So it makes the real CuCl, CuBr and CuI unstable, and halides with less Cu too stable.", "r²SCAN+rVV10 puts Cu's and Ag's filled d levels too high, so such a compound's gap is typically 1 to 2 eV too narrow, and can close."], "structure": {"cell": {"a": 7.575, "b": 5.806, "c": 7.485, "beta": 107.1}, "sites": [["Fr", "2e", 0.1619, 0.25, 0.3243], ["Cu", "4f", 0.3723, 0.4741, 0.845], ["Br", "2e", 0.658, 0.25, 0.8901], ["Cl", "2e", 0.1122, 0.25, 0.8082], ["Cl", "2e", 0.6581, 0.25, 0.3842]], "relaxed_in": "r²SCAN+rVV10", "starting_structure": "a guess, made by putting other elements into another crystal's structure, with its cell estimated from like compounds, by learned potentials and a fit to DFT's volumes"}, "values": {"mean_charges_e": {"Fr": 0.88, "Cu": 0.54, "Br": -0.54, "Cl": -0.71}, "mean_basin_volumes_Å3": {"Fr": 40.5, "Cu": 13.6, "Br": 30.2, "Cl": 29.7}}, "ground_state": {"method": "r²SCAN+rVV10", "program": "our DFT code", "energy_above_hull_meV_per_atom": 5, "magnetic_order": "none"}, "run_times": {"this_property": ["Our DFT code, r²SCAN+rVV10 single point with Bader charges (12 atoms, 120 k-points): 22 s on 16 vCPUs (Intel Xeon)."]}}